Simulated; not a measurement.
{"title": "Electromigration: the electrons' wind on dissolved Re as it jumps into a vacancy of Ir", "method": "Plane-wave PAW DFT, at 570 eV with a Fermi–Dirac smearing of 0.1 eV and no spin–orbit coupling, in a cell of 64 sites at the cold lattice. r²SCAN relaxed this named jump's ends, from shaken starts, and its path, by a nudged elastic band of five images, and searched its start and top for lower electronic states. Other routes through the crystal weren't searched here. On a spline through that band, and with no further relaxation, 17 images (half of them by symmetry) gave self-consistent Hamiltonians on 5×5×5 k-points, which the program projected on s, p and d orbitals on 2×2×2. The highest energy is that of a parabola through the top three. The wind is from our own script, and not from that program. It sets each Hamiltonian into the infinite crystal, solves for the scattered waves at the Fermi level (broadened by 0.06 eV) to all orders, fills them as a current would with one relaxation time for all, in both spins, and sums their work on the atom and its yielding neighbours. Between images it interpolates the Hamiltonians by a cubic, and takes more points of that wherever the force peaks. PBEsol and RPBE take the same path, scaled to each one's own volume of the crystal, and start from the same spin state. In r²SCAN, PBEsol and RPBE we ran the images again and followed the atom's d shell. A search for lower states, which alone had fewer k-points, gave a further start at the first image and the middle one. Wherever an orbital's filling changed by over 0.2 between two images, or the shell's moment by over 0.5 μB, each one's state started a run at the other, and images were added between them unless both states lasted. The lowest state found is taken at each place, to within 2 meV. Each state has its own cubic, and a switch runs along a straight line between two Hamiltonians. This is a jump in the bulk, whereas atoms in a thin line mostly move along its boundaries and faces.", "our tests": "From cells of 64 sites to ones of 108 or 125, r²SCAN's K changed by 1 to 11% for the own atoms of Al, Cu and Mo, by 9 µΩ·cm (over half of a value near zero) for Rh's, and by 40% for Ni in NiAl. From about 100 sites to twice as many, it changed by 7% for that jump and by 4% for one of Al in CuAl2. Twice as many images changed it by 2% or less for Mn in Cu and Nb in Al3Nb, by 3 and 12 µΩ·cm (17% and nearly all, of values near zero) for Ir in IrAl and Rh in RhSi, and by 6 to 48% for Co in Cu, Rh, Ir, W and Co2Si, whose electronic state seems to switch on the way. A band of 11 images changed it by at most 5% in five crooked jumps, and twice the broadening raised Mo's by 11%. On unrelaxed jumps in PBEsol, a rough second route through the program's own linear response gave the force at the top within about 15% in Cu and Al and 35% in Mo. The single relaxation time is untested, and matters most where electrons and holes nearly cancel.", "lab check": "This method missed its lab check. Against 14 firmly measured effective charges times resistivities, nearly all in noble or simple metals, the main method had the wrong sign in 1 (sodium, whose cold cell distorted), and erred by a factor of 1.7 on average, with a wrong sign counted as tenfold. Against 14 less certain ones it had the wrong sign in 4, and the factor was 3.3. In transition metals its sign was wrong in 3 of 4. Most measurements include the direct force, and laboratories differ severalfold. We found none for Ru, Mo, Rh, Ir, W or a compound.", "host": {"formula": "Ir", "structure": "fcc", "space group": "Fm-3m (225)", "a, b and c in r²SCAN, Å": [3.846, 3.846, 3.846]}, "jump": {"sites": "from the Ir site to another", "length, Å": 2.72, "in units of a, b and c": [0.0, 0.5, 0.5]}, "result": {"about": "K is the current's work over the whole jump, divided by the jump's length, the charge e and the current density. It's negative where the atom is pushed along the electrons' flow, towards the anode, and K over the metal's resistivity is the wind's part of this jump's effective charge Z*. The field's direct force isn't in it. An element's measured Z* combines all the jumps that carry it through the crystal, and a solute's also has the flow of vacancies around it.", "the wind's coefficient K, in µΩ·cm, for a current along the jump": {"r²SCAN": 161, "PBEsol": 163, "RPBE": 168}, "K with the Fermi level 0.05 eV lower and higher, in r²SCAN": [165, 155], "direction": "As calculated, with the current along the jump, the wind pushes it against the electrons' flow in each method, and their range is 4% of their mean. K's real sign may be the opposite, since this method often had the wrong sign against the few, uncertain measurements in transition metals. This record's doubts may reach the sign too.", "the size of its mean force at 10 MA/cm², in r²SCAN, eV/µm": 0.16, "the highest energy over the start, with no current, eV": {"r²SCAN": 3.33, "PBEsol": 3.52, "RPBE": 3.18}, "rates": {"about": "The common logarithm of (kT/h) exp(−E/kT), per second, for this jump once the vacancy is there, with the highest energy as E. The prefactor is assumed, so it may be a power of ten or two off. In our tests, larger cells changed such barriers by up to 7%, or by up to about 2.5 powers of ten at 105 °C.", "105 °C": {"r²SCAN": -31.5, "PBEsol": -34.0, "RPBE": -29.5}, "400 °C": {"r²SCAN": -11.8, "PBEsol": -13.2, "RPBE": -10.7}}}, "along the path, in r²SCAN": {"the atom's progress along the jump at each image, Å": [-0.01, 0.14, 0.3, 0.47, 0.64, 0.81, 0.99, 1.18, 1.36, 1.54, 1.73, 1.9, 2.08, 2.25, 2.42, 2.58, 2.73], "energy at each image, eV": [0.0, 0.13, 0.46, 0.91, 1.48, 2.12, 2.73, 3.17, 3.32, 3.17, 2.73, 2.12, 1.48, 0.91, 0.46, 0.13, 0.0], "K in each stretch between images, µΩ·cm": [203, 228, 212, 149, 68, 25, 138, 267, 266, 138, 25, 68, 149, 212, 228, 203], "its nearest atoms in r²SCAN, Å": {"at the start": ["1 Ir at 2.66", "10 Ir at 2.69"], "at the top": ["1 Ir at 2.48", "3 Ir at 2.49", "2 Ir at 2.92", "2 Ir at 2.93"]}, "its moment at each image, μB": [0.0, 0.0, 0.0, 0.0, 0.0, 0.3, 0.7, 1.0, 1.2, 1.0, 0.7, 0.3, 0.0, 0.0, 0.0, 0.0, 0.0], "the whole defect's resistivity, µΩ·cm per at.%": {"by our script, with Ziman's formula, along the jump": {"at the start": 5.02, "at the middle image": 7.03}}}, "the states of the atom's d shell": {"our tests": "Our tests above were made without following the states. With that, about 30% more images changed r²SCAN's K by at most 2 µΩ·cm (4%) for Co in Cu, Rh, Ir and W. A state that no start or search reaches would still be missed.", "r²SCAN": {"self-consistent runs": 11, "switches in the path's first half": "none"}, "PBEsol": {"self-consistent runs": 11, "switches in the path's first half": "none"}, "RPBE": {"self-consistent runs": 14, "switches in the path's first half": "none"}}, "doubts": ["Some of these results are doubtful; see the notes after them."], "series": ["The electrons' wind on dissolved Re in conductors for wiring", "The electrons' wind on atoms that jump 2.72 Å into a vacancy of Ir"], "structures, in r²SCAN": {"crystal": {"primitive vectors, Å": [[0.0, 1.9228, 1.9228], [1.9228, 0.0, 1.9228], [1.9228, 1.9228, 0.0]], "atoms, Å": ["Ir 0 0 0"], "supercell, in primitive vectors": [[4, 0, 0], [0, 4, 0], [0, 0, 4]]}, "the jump's two sites, Å": [[0.0, 0.0, 0.0], [0.0, 1.9228, 1.9228]], "the atom and its nearest at the start, from its first site": ["Re 0 -0.008 -0.007", "Ir 0 -1.887 -1.888", "Ir 0 -1.888 1.915", "Ir 0 1.915 -1.887", "Ir -1.913 0.004 -1.903", "Ir -1.891 0.023 1.911", "Ir -1.89 1.91 0.024", "Ir 1.913 -1.903 0.004", "Ir -1.914 -1.904 0.003", "Ir 1.89 0.023 1.911", "Ir 1.913 0.004 -1.903", "Ir 1.891 1.911 0.023", "Ir 0 -3.848 0.002", "Ir 0 0.001 -3.848", "Ir 0 0.014 3.836", "Ir 0 3.836 0.014", "Ir -3.844 0.004 0.003", "Ir 3.844 0.003 0.004"], "the atom and its nearest at the top, from its first site": ["Re 0 0.96 0.963", "Ir 2.063 -0.02 1.943", "Ir -2.062 -0.02 1.943", "Ir 2.061 1.943 -0.02", "Ir -2.062 1.943 -0.02", "Ir -0.001 -1.82 1.864", "Ir 0 0.058 3.744", "Ir 0.001 3.742 0.058", "Ir 0 1.865 -1.821", "Ir 1.917 1.935 3.819", "Ir -1.917 1.935 3.819", "Ir 1.916 -1.897 -0.012", "Ir -1.916 -1.897 -0.013", "Ir -1.916 3.819 1.934", "Ir 1.916 -0.012 -1.896", "Ir -1.916 -0.012 -1.896", "Ir 1.916 3.82 1.935", "Ir 0 3.827 3.827", "Ir 0 -1.904 -1.905"]}, "notes_on_the_results": {"doubts": ["The search found moments, which the wind's runs have, but the path was relaxed without them."]}, "run_times": ["r²SCAN relaxation of the perfect crystal (1 atoms): 4 s on 8 vCPUs (AMD EPYC).", "r²SCAN relaxations and nudged elastic band in the DFT code (63 atoms): 8,855 s on 16 vCPUs (Intel Xeon Platinum 8488C).", "r²SCAN single points along a jump, with their models in local orbitals, in the DFT code (63 atoms): 5,258 s on 16 vCPUs (Intel Xeon).", "r²SCAN single points along a jump, with their models in local orbitals, in the DFT code (63 atoms): 495 s on one H100.", "PBEsol stresses of the perfect crystal, for its volume, in the DFT code (1 atoms): 7 s on 8 vCPUs (AMD EPYC).", "PBEsol single points along a jump, with their models in local orbitals, in the DFT code (63 atoms): 2,426 s on 16 vCPUs (AMD EPYC).", "PBEsol single points along a jump, with their models in local orbitals, in the DFT code (63 atoms): 299 s on one H100.", "RPBE stresses of the perfect crystal, for its volume, in the DFT code (1 atoms): 7 s on 8 vCPUs (AMD EPYC).", "RPBE single points along a jump, with their models in local orbitals, in the DFT code (63 atoms): 5,575 s on 16 vCPUs (Intel Xeon).", "RPBE single points along a jump, with their models in local orbitals, in the DFT code (63 atoms): 414 s on one H100.", "r²SCAN residual resistivity in the DFT code (63 atoms): 514 s on 16 vCPUs (Intel Xeon 6975P-C)."]}